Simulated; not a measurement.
{"formula": "CaMnCl6", "space_group": "C2", "property": "magnetocrystalline anisotropy and orbital moments", "method": {"name": "r²SCAN with spin–orbit coupling, in the projected form, by second variation", "program": "dft", "known_error": "On insulators with first-row d³ or high-spin d⁵ ions in our tests, it missed the measured anisotropy by up to 0.35 meV per magnetic atom. On eight of those in the DFT code, second variation missed by up to 0.13 meV, which was half of that crystal's measured value, and gave the wrong sign for one with a tiny anisotropy. r²SCAN has no unique form for spins that can tilt. On 60 random magnets with small cells, in the DFT code but with older PAW data and coarser k-meshes, the spin–orbit part in its multicollinear form, which we trust less, differed from the projected form's by a median of 21%, and had the other sign for 6. In the projected form, second variation came within 10% of self-consistent runs for 56 of the 58 of those that had both."}, "notes": ["These values belong to the calculated collinear order, which may well not be the real one, and another order would have others.", "The anisotropy is for 0 K, and includes the dipolar energy. We haven't tested the orbital moments against measurements.", "The remaining notes are on the crystal's structure and ground state.", "In our tests on five chlorides and bromides, the gap in r²SCAN with a U was up to 1.5 eV too narrow.", "r²SCAN+U+rVV10 can choose the wrong magnetic order, or give one to a crystal that really has none."], "caution": "Some of these results are doubtful; see the notes after them.", "values": {"anisotropy_constant_MJ_per_m3": 0.0012, "anisotropy_energy_meV_per_magnetic_atom": 0.0015, "easy_axis": "[0.59 0 1]", "hard_axis": "[1 0 −0.37]", "direction_is_clear_of_the_known_error": false, "spin_magnetisation_T": 0.17, "orbital_moments_μB": {"spins along [0.59 0 1]": {"Mn": 0.002}, "spins along b": {"Mn": 0.003}}}, "structure": {"cell": {"a": 6.483, "b": 11.248, "c": 6.075, "beta": 111.13}, "sites": [["Ca", "2a", 0, 0, 0], ["Mn", "2a", 0, 0.3314, 0], ["Cl", "4c", 0.2242, 0.1899, 0.2448], ["Cl", "4c", 0.2183, 0.4767, 0.2406], ["Cl", "4c", 0.2138, 0.3274, 0.7722]], "relaxed_in": "r²SCAN+U+rVV10 (U = 1.7 eV on Mn)", "starting_structure": "a guess, made by putting other elements into another crystal's structure, and relaxing or resizing it with learned potentials"}, "ground_state": {"method": "r²SCAN+U+rVV10", "program": "dft", "energy_above_hull_meV_per_atom": 42, "magnetic_order": "ferromagnetic", "kind_of_order_is_decided_in_this_method": false}, "notes_on_the_results": {"notes": ["Spin–orbit coupling is added to the collinear state by second variation. In r²SCAN the spin moments within atomic spheres are Mn 2.92 μB. This calculation leaves out the U, so its moments and gap differ from the ground state's. Without spin–orbit coupling, and on a rough k-mesh, the gap is about 1.4 eV.", "The easiest direction comes out as [0.59 0 1]. Spins along b cost 0.0015 meV per magnetic atom more, and along [1 0 −0.37], the hardest, 0.0170. The barrier between the first two is K = 0.0012 MJ/m³. K is less than semilocal functionals usually miss by in an insulator, so which direction is easier isn't settled.", "In meV per magnetic atom, the energy along b less that along [0.59 0 1] is made of +0.0014 from spin–orbit coupling in second variation and +0.0002 from the dipolar fields between the atoms (without a sample's shape). Half the change in each element's spin–orbit energy is Ca +0.0004, Mn +0.0024, Cl −0.0011. That splits what two elements cause together equally between them, and would add up to the first part if second order were exact.", "Orbital moments are means over a site's atoms, projected on orthogonalised (Löwdin) atomic orbitals, in second variation, and positive where parallel to the atom's spin.", "The anisotropy field 2|K|/M would be 0.0174 T and the hardness 0.23, but no field, magnetic hardness or energy product is given as a value, since K's sign isn't settled.", "The dipolar part is summed over the spin density of the run without spin–orbit coupling. It leaves out each atom's field on itself, taking an atom to be all the points that lie nearest to it. With touching spheres as the atoms, it would be −0.0002 meV per magnetic atom, in place of +0.0002.", "In its projected form, r²SCAN sees the spin density only along the direction that is being tested, so a tilt of the spins away from that direction has no exchange field.", "The finest k-mesh has 384 points, with a smearing of 0.05 eV. The directions are compared by their free energies at that smearing. The PAW data and the cutoff, of 528 eV, are the defaults of the DFT code.", "The remaining notes are on the crystal's structure and ground state.", "The magnetic order is undecided, since the lowest states are too close to rank with confidence.", "The gap depends on the order: in r²SCAN+U+rVV10 and on the same k-points, another state, with opposed spins and no net moment, has a gap that is 0.20 eV wider."]}, "run_times": {"this_property": ["r²SCAN single point (8 atoms, 48 k-points, spin-polarised): 29 s on 4 vCPUs (Intel Xeon).", "NumPy and SciPy, dipolar sum over the spin density: 9 s on 4 vCPUs (Intel Xeon).", "r²SCAN single point with force-theorem magnetic anisotropy, continued from the converged state, 2 runs (8 atoms, 48 k-points, spin-polarised): 65 s and 4.3 min (384-point k-mesh for the non-self-consistent bands) on 4 vCPUs (Intel Xeon).", "Together these used 24 vCPU-minutes."]}}